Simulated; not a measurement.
{"reaction": "MoEt6 + NH3 → MoEt5(NH2) + C2H6", "what": "Exchange of Et in hexaethylmolybdenum with NH3, in the gas", "ligands": {"Et": "ethyl", "NH2": "amido"}, "about": "Each species is calculated as one uncharged molecule in vacuum, in its lowest form found, whatever its form in a real solid, liquid or vapour. Molecules are chosen to fill series, and some have never been made.", "series": ["Exchange of X in MoX6 with NH3, in the gas"], "method": {"program": "The DFT code, in Gaussian basis sets, with all electrons and scalar relativity (X2C).", "structures": "Shapes, conformers and spins were searched with the learned potential OrbMol-v2. The lowest few of each spin were then relaxed in PBE0-D3(BJ), which also gave the harmonic vibrations. That used x2c-TZVPPall on C and H, and the energies' basis on other atoms.", "energies": "Single points on those structures, each with a search for lower electronic states, in x2c-TZVPPall (quadruple zeta from K on) with added diffuse functions, and with no counterpoise correction. Open shells are unrestricted, and so is a singlet where that lowers it. Each species has the spin that is lowest in ωB97M-V, which is the main method. ωB97M(2) is a double hybrid.", "CCSD(T)": "On restricted Hartree–Fock orbitals, in x2c-TZVPPall, plus MP2's change on going to x2c-QZVPPall with added diffuse functions. Hf to Hg instead have cc-pwCVTZ-PP and cc-pwCVQZ-PP, with core potentials. The valence is correlated, with any shells just under it, and the rest is frozen. It isn't extrapolated to a complete basis.", "thermal_terms": "An ideal gas at 1 bar, of rigid rotors with PBE0-D3(BJ)'s unscaled harmonic vibrations. The entropy of modes under about 100 cm⁻¹ is damped by Grimme's formula. Only one conformer counts, so entropies and free energies of floppy molecules are rough. All the methods share these terms, and the spin–orbit shift.", "charges_and_bond_orders": "Intrinsic charges and spin populations come from the DFT code's own form of intrinsic atomic orbitals, and bond orders are Wiberg–Mayer indices in similar orbitals.", "spin_orbit_coupling": "Its shift is that of self-consistent two-component PBE0, in a triple-zeta basis with spin–orbit core potentials on heavy atoms. A light degenerate radical has its first-order lowering instead, and a free F, Cl or Br atom has its hydride's shift plus that lowering (an atom's from the DFT code's built-in PBE atom)."}, "check_against_measurements": "This reaction counts as unchecked, as the check had too few cases like it. On 30 measured exchange enthalpies (nearly all the mean, per ligand, of replacing all of a centre's halides, methyls or hydrides with HF or water), ωB97M-V is off by a mean of 5 kJ/mol (11%), and passes the marks that were set beforehand.", "check_of_the_search": "Of 139 random reactions that were searched again, with 2.5 times the effort and other random starts, 0 of 263 species and 2 of 32 saddles came out over 4 kJ/mol lower. The largest fall in a barrier was 41 kJ/mol (13%). The reaction enthalpies moved by a mean of 0.1 kJ/mol (0.04%). That leaves out 1 whose repeat hadn't ended.", "products_less_reactants": {"enthalpy_at_298_K_kJ_per_mol": {"ωB97M-V": -99.5, "PBE0-D3(BJ)": -93.1, "r²SCAN-D4": -90.4, "ωB97M(2)": -108.7, "CCSD(T)": -99.2}, "agreement": "The 5 values agree on its sign. They span 18 kJ/mol, or 18% of ωB97M-V's.", "its_parts_kJ_per_mol": {"ωB97M-V electronic energy": -98.9, "spin–orbit shift": 0.2, "PBE0-D3(BJ) zero-point energy": 5.8, "heating to 298 K": -6.6}, "PBE0-D3(BJ)_entropy_at_298_K_J_per_mol_K": -17, "ωB97M-V_Gibbs_energy_at_1_bar_kJ_per_mol": {"298 K": -94, "500 K": -93, "700 K": -92}, "D3(BJ)_dispersion's_part_of_PBE0's_value_kJ_per_mol": 7.3}, "barrier": {"path": "One step, in the reactant's spin, in which one molecule of the co-reactant binds to the centre, and passes a hydrogen to the leaving ligand's donor atom. No other mechanism was searched, and one may be faster. Any complex of the two reactants isn't calculated here. Where a Lewis acid meets a base such as NH3 or H2O, the barrier from their complex can be higher by 100 kJ/mol or more.", "search": "It's the lowest found in 48 tries with the learned potential OrbMol-v2, refined in PBE0-D3(BJ). Only the potential's own saddle, which lies close by, was followed downhill to both sides.", "check_against_measurements": "This kind of step is unchecked, as the check had no such case. A check on 9 measured activation energies (of β-hydride elimination from alkyls of B, Al and Ga, and of the decay of SiH4, Si2H6 and GeH4) missed its marks, as only 5 gave a saddle in PBE0. With ωB97M-V added for such saddles, 9 of the same cases give one, and ωB97M-V is off by a mean of 10 kJ/mol (6.3%), and most on Si2H6, whose saddle lies under its products. Its changes between like molecules are 83% off, and too few are clear for a verdict.", "from_the_separate_reactants_to_the_saddle_without_tunnelling": {"enthalpy_at_298_K_kJ_per_mol": {"ωB97M-V": 95.4, "PBE0-D3(BJ)": 88.5, "r²SCAN-D4": 87.0, "ωB97M(2)": 95.0, "CCSD(T)": 97.7}, "agreement": "The 5 values agree on its sign. They span 11 kJ/mol, or 11% of ωB97M-V's.", "its_parts_kJ_per_mol": {"ωB97M-V electronic energy": 101.9, "spin–orbit shift": 0.1, "PBE0-D3(BJ) zero-point energy": -1.4, "heating to 298 K": -5.2}, "PBE0-D3(BJ)_entropy_at_298_K_J_per_mol_K": -155, "ωB97M-V_Gibbs_energy_at_1_bar_kJ_per_mol": {"298 K": 142, "500 K": 172, "700 K": 202}, "D3(BJ)_dispersion's_part_of_PBE0's_value_kJ_per_mol": -13.7}, "saddle_in_PBE0-D3(BJ)": {"imaginary_wavenumber_cm⁻¹": 1442, "breaking": [{"bond": "N–H", "length_Å": 1.313, "order": 0.41}, {"bond": "Mo–C", "length_Å": 2.621, "order": 0.32}], "forming": [{"bond": "C–H", "length_Å": 1.392, "order": 0.42}, {"bond": "Mo–N", "length_Å": 2.181, "order": 0.52}], "moving_hydrogen's_intrinsic_charge_e": 0.24, "centre's_intrinsic_charge_e": 1.32, "atoms_Å": "Mo 0.000 0.000 0.000; C 1.621 1.932 1.788; C 0.674 0.748 1.879; H 2.583 1.648 1.356; H 1.222 2.750 1.189; H 1.825 2.331 2.786; H 1.060 0.009 2.575; H -0.312 1.064 2.253; C -1.750 2.203 -1.674; C -0.786 1.927 -0.537; H -1.890 3.276 -1.836; H -1.398 1.781 -2.619; H -2.736 1.778 -1.477; H 0.114 2.536 -0.666; H -1.224 2.260 0.413; C 0.633 -2.578 2.781; C -0.285 -1.931 1.749; H 1.319 -3.289 2.315; H 1.246 -1.847 3.314; H 0.056 -3.120 3.536; H -0.976 -1.257 2.253; H -0.871 -2.697 1.245; C -2.921 0.255 1.066; C -2.108 -0.471 -0.001; H -2.999 1.325 0.877; H -3.940 -0.144 1.095; H -2.512 0.126 2.072; H -2.238 -1.546 0.118; H -2.483 -0.206 -0.990; C -0.895 -1.760 -2.520; C -0.129 -1.904 -1.216; H -0.791 -2.685 -3.099; H -1.961 -1.607 -2.365; H -0.527 -0.953 -3.154; H -0.600 -2.675 -0.613; H 0.884 -2.243 -1.433; C 2.283 1.387 -1.570; C 1.120 0.441 -1.813; H 2.994 0.974 -0.852; H 2.829 1.546 -2.506; H 1.981 2.372 -1.212; H 1.512 -0.482 -2.236; H 0.428 0.872 -2.538; N 1.865 -1.069 0.370; H 0.820 -1.579 0.980; H 2.323 -1.555 -0.382; H 2.530 -0.655 1.003"}}, "rates": {"method": "Transition-state theory for this one path, with no tunnelling or recrossing, for a free precursor molecule in 100 Pa of the co-reactant. It's capped where the step or its reverse would outrun the collisions of hard spheres 5 Å across. Where the two bind by over about 90 kJ/mol, most of the precursor can be held as their complex, and reacts more slowly than this. It's the forward rate alone, in the high-pressure limit, so a small molecule at a reactor's pressure can be far slower, and a surface far faster. The rates aren't checked against measurements, and an error of 10 kJ/mol changes one 8-fold at 300 °C. The methods share their entropies, whose error can be tenfold too, and isn't in the spread.", "200 °C": {"log10_of_the_rate_per_s": {"ωB97M-V": -8.6, "PBE0-D3(BJ)": -7.8, "r²SCAN-D4": -7.7, "ωB97M(2)": -8.6, "CCSD(T)": -8.8}, "spread_across_methods_in_powers_of_ten": 1.2, "in_ωB97M-V": {"set_by": "the saddle", "ΔH_kJ_per_mol": 96, "log10_of_the_prefactor_of_exp(−ΔH/RT)_per_s": 2.0}}, "300 °C": {"log10_of_the_rate_per_s": {"ωB97M-V": -6.6, "PBE0-D3(BJ)": -6.0, "r²SCAN-D4": -5.9, "ωB97M(2)": -6.6, "CCSD(T)": -6.8}, "spread_across_methods_in_powers_of_ten": 1.0, "in_ωB97M-V": {"set_by": "the saddle", "ΔH_kJ_per_mol": 97, "log10_of_the_prefactor_of_exp(−ΔH/RT)_per_s": 2.2}}, "400 °C": {"log10_of_the_rate_per_s": {"ωB97M-V": -5.2, "PBE0-D3(BJ)": -4.7, "r²SCAN-D4": -4.6, "ωB97M(2)": -5.2, "CCSD(T)": -5.4}, "spread_across_methods_in_powers_of_ten": 0.8, "in_ωB97M-V": {"set_by": "the saddle", "ΔH_kJ_per_mol": 98, "log10_of_the_prefactor_of_exp(−ΔH/RT)_per_s": 2.4}}}, "species": [{"species": "MoEt6", "name": "hexaethylmolybdenum", "formula": "C12H30Mo", "spin": "singlet", "starts_relaxed": {"by the learned potential": 52, "by DFT, until clearly higher": 3}, "in_PBE0-D3(BJ)": {"bonds_to_the_centre": [{"ligand": "Et", "count": 3, "distances_Å": {"Mo–C": 2.127}, "bond_order": 0.87, "relaxed_force_constant_N_per_m": 168, "ligand's_intrinsic_charge_e": -0.23}, {"ligand": "Et", "count": 3, "distances_Å": {"Mo–C": 2.196}, "bond_order": 0.82, "relaxed_force_constant_N_per_m": 149, "ligand's_intrinsic_charge_e": -0.18}], "angles_degrees": {"C–Mo–C": [75, 76, 96, 125, 126, 138]}, "centre's_charge_e": {"intrinsic": 1.22, "Bader": 1.74}, "dipole_moment_D": 1.22, "highest_filled_level_eV": -6.29, "orbital_gap_eV": 4.55, "zero_point_energy_kJ_per_mol": 1029.1, "entropy_at_298_K_J_per_mol_K": 595, "strongest_harmonic_infrared_bands_[cm⁻¹,km/mol]": [[1181, 129], [3030, 218], [3062, 77], [3088, 100], [3136, 166]], "atoms_Å": "Mo 0.000 0.000 0.000; C 0.343 1.496 2.692; C 1.135 0.739 1.640; H -0.285 2.276 2.257; H -0.309 0.829 3.261; H 1.008 1.983 3.413; H 1.752 1.446 1.059; H 1.819 0.030 2.104; C -1.278 2.054 -1.935; C -0.954 1.842 -0.466; H -1.611 3.079 -2.122; H -0.415 1.874 -2.580; H -2.080 1.392 -2.268; H -0.115 2.496 -0.173; H -1.801 2.113 0.162; C 1.100 -2.429 1.494; C -0.168 -1.588 1.507; H 1.079 -3.177 0.702; H 2.015 -1.846 1.362; H 1.213 -2.963 2.444; H -0.289 -1.099 2.475; H -1.031 -2.235 1.354; C -2.730 -0.031 1.374; C -2.140 -0.494 0.050; H -2.347 0.933 1.715; H -3.816 0.084 1.288; H -2.543 -0.750 2.171; H -2.339 -1.557 -0.081; H -2.613 0.034 -0.780; C -0.902 -1.565 -2.464; C -0.168 -1.855 -1.163; H -0.677 -2.336 -3.208; H -1.982 -1.555 -2.323; H -0.629 -0.610 -2.921; H -0.684 -2.652 -0.629; H 0.847 -2.199 -1.370; C 2.873 -0.470 -1.061; C 1.549 0.169 -1.446; H 2.805 -1.560 -1.055; H 3.661 -0.203 -1.772; H 3.212 -0.157 -0.072; H 1.277 -0.086 -2.469; H 1.641 1.268 -1.403"}}, {"species": "NH3", "name": "ammonia", "formula": "H3N", "smiles": "N", "spin": "singlet"}, {"species": "MoEt5(NH2)", "name": "amidopentaethylmolybdenum", "formula": "C10H27MoN", "spin": "singlet", "starts_relaxed": {"by the learned potential": 72, "by DFT, until clearly higher": 3}, "in_PBE0-D3(BJ)": {"bonds_to_the_centre": [{"ligand": "Et", "count": 3, "distances_Å": {"Mo–C": 2.217}, "bond_order": 0.74, "relaxed_force_constant_N_per_m": 159, "ligand's_intrinsic_charge_e": -0.29}, {"ligand": "Et", "count": 1, "distances_Å": {"Mo–C": 2.19}, "bond_order": 0.77, "relaxed_force_constant_N_per_m": 169, "ligand's_intrinsic_charge_e": -0.03}, {"ligand": "Et", "count": 1, "distances_Å": {"Mo–C": 2.176}, "bond_order": 0.76, "relaxed_force_constant_N_per_m": 178, "ligand's_intrinsic_charge_e": -0.09}, {"ligand": "NH2", "count": 1, "distances_Å": {"Mo–N": 1.951}, "bond_order": 1.04, "relaxed_force_constant_N_per_m": 318, "ligand's_intrinsic_charge_e": -0.24}], "angles_degrees": {"C–Mo–C": [77, 78, 79, 82, 87, 127, 143, 145], "C–Mo–N": [80, 81, 99, 109, 153]}, "centre's_charge_e": {"intrinsic": 1.2, "Bader": 1.83}, "dipole_moment_D": 1.46, "highest_filled_level_eV": -6.19, "orbital_gap_eV": 4.6, "zero_point_energy_kJ_per_mol": 929.4, "entropy_at_298_K_J_per_mol_K": 542, "strongest_harmonic_infrared_bands_[cm⁻¹,km/mol]": [[1557, 56], [3020, 192], [3076, 91], [3097, 51], [3121, 71]], "atoms_Å": "Mo 0.000 0.000 0.000; C -2.394 0.149 2.290; C -1.116 0.770 1.754; H -3.200 0.157 1.550; H -2.243 -0.890 2.598; H -2.769 0.686 3.167; H -0.348 0.705 2.534; H -1.281 1.832 1.550; C 1.956 -1.449 2.050; C 0.647 -1.681 1.306; H 2.805 -1.321 1.374; H 1.911 -0.554 2.673; H 2.193 -2.296 2.704; H -0.158 -1.807 2.036; H 0.705 -2.618 0.746; C -1.642 -1.805 -0.322; C -0.580 -1.646 -1.324; H -2.646 -1.622 -0.700; H -1.570 -0.996 0.503; H -1.588 -2.718 0.269; H 0.163 -2.436 -1.351; H -0.907 -1.351 -2.312; C -2.305 0.741 -2.339; C -1.753 0.988 -0.952; H -2.741 -0.257 -2.443; H -1.558 0.855 -3.125; H -3.111 1.448 -2.565; H -1.322 1.995 -0.901; H -2.578 0.969 -0.238; C 1.975 -0.316 -1.501; C 0.859 0.579 -1.913; H 2.914 0.193 -1.283; H 1.746 -0.858 -0.517; H 2.143 -1.154 -2.175; H 0.349 0.276 -2.816; H 1.100 1.637 -1.930; N 1.239 1.374 0.617; H 2.131 1.642 0.229; H 1.032 1.919 1.441"}}, {"species": "C2H6", "name": "ethane", "formula": "C2H6", "smiles": "CC", "spin": "singlet"}], "run_times": ["search over shapes, conformers and spins, with the learned potential OrbMol-v2, 4 runs (4 to 43 atoms): 11 to 809 s each on 4 vCPUs (AMD EPYC, Intel Xeon).", "PBE0-D3(BJ) relaxations and vibrations, in the DFT code, 2 runs (39 to 43 atoms): 779 to 824 s each on 16 vCPUs (AMD EPYC).", "single points in four functionals, with PBE0's charges and bond orders, in the DFT code, 3 runs (39 to 47 atoms): 387 to 717 s each on 16 vCPUs (AMD EPYC).", "PBE0-D3(BJ) relaxations and vibrations, in the DFT code, 2 runs (4 to 8 atoms): 7 to 12 s each on 4 vCPUs (AMD EPYC).", "single points in four functionals, with PBE0's charges and bond orders, in the DFT code, 2 runs (4 to 8 atoms): 15 to 19 s each on 4 vCPUs (AMD EPYC).", "PBE0 single points without and with spin–orbit coupling, in the DFT code, 3 runs (39 to 47 atoms): 39 to 66 s each on 16 vCPUs (AMD EPYC).", "CCSD(T) in a triple-zeta basis, and MP2 in a quadruple-zeta one, in the DFT code, 3 runs (39 to 47 atoms): 147 to 284 s each on one H200.", "PBE0 single points without and with spin–orbit coupling, in the DFT code, 2 runs (4 to 8 atoms): 3 to 5 s each on 4 vCPUs (AMD EPYC).", "CCSD(T) in a triple-zeta basis, and MP2 in a quadruple-zeta one, in the DFT code, 2 runs (4 to 8 atoms): 3 to 8 s each on 4 vCPUs (AMD EPYC).", "search for the saddle point, with the learned potential OrbMol-v2 (47 atoms): 3,406 s on 4 vCPUs (AMD EPYC).", "PBE0-D3(BJ) saddle search and vibrations, in the DFT code (47 atoms): 621 s on 16 vCPUs (AMD EPYC)."]}